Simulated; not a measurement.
{"material": "Mg(0001) on Pb-ended PbTiO₃(100) (tetragonal perovskite structure)", "family": "metal films on ceramics with which they would react", "design": {"metal": "Mg(0001)", "substrate": "PbTiO3(100):Pb"}, "interface": "Mg(0001) on Pb-ended PbTiO₃(100) (tetragonal perovskite structure)", "metal_structure": "hcp", "model": "A clean film on a clean face, at 0 K. It is strained to a common cell with at least six of its atoms to a layer, and never to a smaller one or a multiple of that, even where the two lattices match, so it usually meets the face at many different sites. The work of adhesion is the work to part them, or twice the metal's surface energy if that is less. The contact angle follows from it by the Young–Dupré equation.", "method": "r²SCAN+rVV10 with PAW at 450 eV, in the DFT code. The learned potential PET-MAD searched for the face's reconstruction and the film's placing, and DFT relaxed the lowest that it found, with the ceramic's lower half held and the film's outer layers rigid. There is no dipole correction. Each material's crystal and surface energy, and an insulator's band edges, were calculated once beforehand, and aren't among this design's timed runs.", "check_against_measurements": {"summary": "This method failed its check. On 45 pairs that would react, changes in the work of adhesion were 1.3 J/m² from those of liquid drops, mostly read at second hand, where 0.45 was allowed and predicting none gives 0.94. Under half of the large changes had the right sign. The drops' works were divided by 0.78, for temperature. A real drop lies on the products of its reaction, while this film lies on the unreacted crystal. The angle was not scored, and the height and any barrier are unchecked.", "properties": {}}, "warnings": ["This face's ending names its highest atoms, or an ionic crystal's highest cation, which needn't make up its whole outer plane.", "A barrier below about 1 eV may be no barrier at all, since r²SCAN's Fermi level stops near its own conduction edge, which lies up to 0.8 eV below HSE06's.", "There is no Hubbard U, and no spin unless the metal is a magnet, so electrons that pass to the oxide's cations are poorly described.", "There is no spin–orbit coupling, which weakens the bonds of metallic bismuth, and lowers the conduction edge of a compound of lead or bismuth."], "work_of_adhesion_J_per_m2": 0.74, "work_to_part_J_per_m2": 0.74, "work_to_part_before_sides_relax_J_per_m2": 1.43, "work_to_part_by_PET_MAD_J_per_m2": 0.54, "given_back_as_sides_relax_J_per_m2": {"film": 0.48, "ceramic": 0.2}, "contact_angle_degrees": 83, "metal_surface_energy_J_per_m2": 0.66, "ceramic_surface_energy_mean_of_both_faces_J_per_m2": 1.07, "first_layer_above_highest_ceramic_atom_angstrom": 2.47, "first_layer_to_nearest_ceramic_atom": {"Mg–Ti": {"least_angstrom": 3.88, "mean_angstrom": 4.7, "film_atoms": 11, "film_atoms_near_the_least": 6, "near_means_within_angstrom": 0.35}, "Mg–O": {"least_angstrom": 1.99, "mean_angstrom": 2.92, "film_atoms": 11, "film_atoms_near_the_least": 6, "near_means_within_angstrom": 0.35}, "Mg–Pb": {"least_angstrom": 3.17, "mean_angstrom": 3.28, "film_atoms": 11, "film_atoms_near_the_least": 11, "near_means_within_angstrom": 0.35}}, "in_the_top_angstrom_of_a_cell_of_the_bare_face": "1 Pb and 1 O", "area_angstrom2": 98.0, "film_principal_strains": [0.0347, -0.0194], "angle_as_laid_between_film_shortest_in_plane_bond_and_face_shortest_repeat_degrees": 13.6, "k_mesh": [3, 2, 1], "electron_barrier_with_HSE06_edges_eV": 0.55, "ceramic_HSE06_gap_on_its_mesh_eV": 2.93, "barrier_range_over_the_middle_atoms_eV": 0.11, "barrier_definition": "The bulk's HSE06 conduction edge, lined up on the electrostatic potential at the slab's middle atoms, less the slab's r²SCAN+rVV10 Fermi level. The range is the span of those atoms' line-ups. That span is between single sites of a thin, relaxed slab, and isn't the mean's error. In 173 test designs the innermost atoms alone moved the mean by at most about 0.25 eV.", "bulk_HSE06_and_r2SCAN_edges_seconds_on_16_CPUs": 9, "crystals": ["PbTiO₃ is indexed in P4mm, with a = 3.874 Å, c = 4.215 Å, as DFT relaxed it. It started from the Crystallography Open Database's entry 2107521, which PET-MAD relaxed first."], "structure_relaxed_by_PET_MAD": {"cell_angstrom": [[0.0, 8.43, 0.0], [-11.623, 0.0, 0.0], [0.0, 0.0, 31.348]], "elements": ["Ti", "Ti", "Ti", "Ti", "Ti", "Ti", "O", "O", "O", "O", "O", "O", "O", "O", "O", "O", "O", "O", "Pb", "Pb", "Pb", "Pb", "Pb", "Pb", "O", "O", "O", "O", "O", "O", "Ti", "Ti", "Ti", "Ti", "Ti", "Ti", "O", "O", "O", "O", "O", "O", "O", "O", "O", "O", "O", "O", "Pb", "Pb", "Pb", "Pb", "Pb", "Pb", "O", "O", "O", "O", "O", "O", "Ti", "Ti", "Ti", "Ti", "Ti", "Ti", "O", "O", "O", "O", "O", "O", "O", "O", "O", "O", "O", "O", "Pb", "Pb", "Pb", "Pb", "Pb", "Pb", "O", "O", "O", "O", "O", "O", "Mg", "Mg", "Mg", "Mg", "Mg", "Mg", "Mg", "Mg", "Mg", "Mg", "Mg", "Mg", "Mg", "Mg", "Mg", "Mg", "Mg", "Mg", "Mg", "Mg", "Mg", "Mg", "Mg", "Mg", "Mg", "Mg", "Mg", "Mg", "Mg", "Mg", "Mg", "Mg", "Mg", "Mg", "Mg", "Mg", "Mg", "Mg", "Mg", "Mg", "Mg", "Mg", "Mg", "Mg"], "positions_angstrom": [[-5.812, 1.942, 5.698], [-5.812, 6.157, 5.698], [-1.937, 1.942, 5.698], [-1.937, 6.157, 5.698], [-9.686, 1.942, 5.698], [-9.686, 6.157, 5.698], [-5.812, 3.693, 5.649], [-5.812, 7.908, 5.649], [-1.938, 3.693, 5.649], [-1.938, 7.908, 5.649], [-9.686, 3.693, 5.649], [-9.686, 7.908, 5.649], [-7.749, 1.622, 5.5], [-7.749, 5.837, 5.5], [-3.875, 1.622, 5.5], [-3.875, 5.837, 5.5], [-0.0, 1.622, 5.5], [-0.0, 5.837, 5.5], [-7.749, 8.373, 7.38], [-7.749, 4.158, 7.38], [-3.874, 8.373, 7.38], [-3.874, 4.158, 7.38], [0.0, 8.373, 7.38], [0.0, 4.158, 7.38], [-5.812, 1.634, 7.504], [-5.812, 5.849, 7.504], [-1.938, 1.634, 7.504], [-1.938, 5.849, 7.504], [-9.686, 1.634, 7.504], [-9.686, 5.849, 7.504], [-5.812, 1.966, 9.474], [-5.812, 6.181, 9.474], [-1.937, 1.966, 9.474], [-1.937, 6.181, 9.474], [-9.686, 1.966, 9.474], [-9.686, 6.181, 9.474], [-5.812, 3.73, 9.474], [-5.812, 7.945, 9.474], [-1.937, 3.73, 9.474], [-1.937, 7.945, 9.474], [-9.686, 3.73, 9.474], [-9.686, 7.945, 9.474], [-7.749, 1.606, 9.474], [-7.749, 5.821, 9.474], [-3.874, 1.606, 9.474], [-3.874, 5.821, 9.474], [0.0, 1.606, 9.474], [0.0, 5.821, 9.474], [-7.758, 0.021, 11.313], [-7.744, 4.231, 11.332], [-3.858, 0.024, 11.337], [-3.868, 4.236, 11.325], [-0.007, 0.025, 11.341], [-0.003, 4.244, 11.335], [-5.813, 1.601, 11.417], [-5.815, 5.802, 11.406], [-1.943, 1.59, 11.411], [-1.932, 5.813, 11.411], [-9.681, 1.604, 11.412], [-9.683, 5.808, 11.41], [-5.812, 1.911, 13.378], [-5.8, 6.173, 13.353], [-1.919, 1.978, 13.368], [-1.942, 6.132, 13.392], [-9.699, 1.944, 13.379], [-9.678, 6.168, 13.358], [-5.836, 3.687, 13.417], [-5.813, 7.944, 13.37], [-1.924, 3.739, 13.351], [-1.956, 7.91, 13.419], [-9.671, 3.719, 13.417], [-9.662, 7.938, 13.365], [-7.758, 1.555, 13.391], [-7.736, 5.808, 13.371], [-3.867, 1.611, 13.398], [-3.88, 5.789, 13.357], [-11.622, 1.593, 13.353], [-11.61, 5.826, 13.393], [-7.771, -0.049, 15.1], [-7.724, 4.217, 15.193], [-3.821, 0.016, 15.204], [-3.924, 4.144, 15.155], [-0.032, -0.032, 15.206], [0.081, 4.254, 15.231], [-5.845, 1.494, 15.321], [-5.792, 5.802, 15.289], [-1.896, 1.634, 15.313], [-1.967, 5.727, 15.316], [-9.707, 1.531, 15.312], [-9.64, 5.848, 15.319], [-9.649, 10.053, 17.318], [-9.371, 6.416, 17.235], [-7.651, 12.422, 18.351], [-13.329, 10.571, 17.237], [-11.868, 7.977, 18.392], [-11.142, 12.631, 18.393], [-15.949, 12.104, 18.373], [-15.146, 8.332, 18.368], [-13.725, 14.164, 17.314], [-17.704, 9.868, 17.326], [-17.34, 6.259, 17.219], [-11.168, 10.643, 20.603], [-9.994, 7.754, 20.687], [-9.192, 13.163, 20.772], [-14.174, 11.611, 20.667], [-13.426, 8.577, 20.844], [-12.31, 5.654, 20.695], [-17.602, 12.431, 20.848], [-16.571, 9.447, 20.694], [-15.466, 6.178, 20.522], [-8.031, 10.104, 20.43], [-18.578, 6.997, 20.157], [-9.852, 9.645, 23.285], [-8.796, 6.579, 23.285], [-7.739, 11.944, 23.285], [-13.022, 10.411, 23.285], [-11.966, 7.346, 23.285], [-10.909, 12.71, 23.285], [-16.192, 11.178, 23.285], [-15.136, 8.112, 23.285], [-14.079, 13.477, 23.285], [-18.306, 8.878, 23.285], [-17.249, 5.813, 23.285], [-11.261, 10.922, 25.848], [-10.204, 7.857, 25.848], [-9.148, 13.221, 25.848], [-14.431, 11.688, 25.848], [-13.374, 8.623, 25.848], [-12.318, 5.558, 25.848], [-17.601, 12.455, 25.848], [-16.544, 9.389, 25.848], [-15.488, 6.324, 25.848], [-8.091, 10.156, 25.848], [-18.658, 7.09, 25.848]]}, "structure_relaxed_by_DFT": {"cell_angstrom": [[0.0, 8.43, 0.0], [-11.623, 0.0, 0.0], [0.0, 0.0, 31.348]], "elements": ["Ti", "Ti", "Ti", "Ti", "Ti", "Ti", "O", "O", "O", "O", "O", "O", "O", "O", "O", "O", "O", "O", "Pb", "Pb", "Pb", "Pb", "Pb", "Pb", "O", "O", "O", "O", "O", "O", "Ti", "Ti", "Ti", "Ti", "Ti", "Ti", "O", "O", "O", "O", "O", "O", "O", "O", "O", "O", "O", "O", "Pb", "Pb", "Pb", "Pb", "Pb", "Pb", "O", "O", "O", "O", "O", "O", "Ti", "Ti", "Ti", "Ti", "Ti", "Ti", "O", "O", "O", "O", "O", "O", "O", "O", "O", "O", "O", "O", "Pb", "Pb", "Pb", "Pb", "Pb", "Pb", "O", "O", "O", "O", "O", "O", "Mg", "Mg", "Mg", "Mg", "Mg", "Mg", "Mg", "Mg", "Mg", "Mg", "Mg", "Mg", "Mg", "Mg", "Mg", "Mg", "Mg", "Mg", "Mg", "Mg", "Mg", "Mg", "Mg", "Mg", "Mg", "Mg", "Mg", "Mg", "Mg", "Mg", "Mg", "Mg", "Mg", "Mg", "Mg", "Mg", "Mg", "Mg", "Mg", "Mg", "Mg", "Mg", "Mg", "Mg"], "positions_angstrom": [[-5.812, 1.942, 5.698], [-5.812, 6.157, 5.698], [-1.937, 1.942, 5.698], [-1.937, 6.157, 5.698], [-9.686, 1.942, 5.698], [-9.686, 6.157, 5.698], [-5.812, 3.693, 5.649], [-5.812, 7.908, 5.649], [-1.938, 3.693, 5.649], [-1.938, 7.908, 5.649], [-9.686, 3.693, 5.649], [-9.686, 7.908, 5.649], [-7.749, 1.622, 5.5], [-7.749, 5.837, 5.5], [-3.875, 1.622, 5.5], [-3.875, 5.837, 5.5], [-0.0, 1.622, 5.5], [-0.0, 5.837, 5.5], [-7.749, 8.373, 7.38], [-7.749, 4.158, 7.38], [-3.874, 8.373, 7.38], [-3.874, 4.158, 7.38], [0.0, 8.373, 7.38], [0.0, 4.158, 7.38], [-5.812, 1.634, 7.504], [-5.812, 5.849, 7.504], [-1.938, 1.634, 7.504], [-1.938, 5.849, 7.504], [-9.686, 1.634, 7.504], [-9.686, 5.849, 7.504], [-5.812, 1.966, 9.474], [-5.812, 6.181, 9.474], [-1.937, 1.966, 9.474], [-1.937, 6.181, 9.474], [-9.686, 1.966, 9.474], [-9.686, 6.181, 9.474], [-5.812, 3.73, 9.474], [-5.812, 7.945, 9.474], [-1.937, 3.73, 9.474], [-1.937, 7.945, 9.474], [-9.686, 3.73, 9.474], [-9.686, 7.945, 9.474], [-7.749, 1.606, 9.474], [-7.749, 5.821, 9.474], [-3.874, 1.606, 9.474], [-3.874, 5.821, 9.474], [0.0, 1.606, 9.474], [0.0, 5.821, 9.474], [-7.756, 0.015, 11.324], [-7.742, 4.23, 11.355], [-3.857, 0.022, 11.359], [-3.875, 4.229, 11.34], [-0.008, 0.02, 11.355], [-0.001, 4.236, 11.35], [-5.81, 1.611, 11.405], [-5.813, 5.808, 11.393], [-1.943, 1.599, 11.4], [-1.929, 5.824, 11.399], [-9.682, 1.617, 11.399], [-9.682, 5.816, 11.398], [-5.816, 1.918, 13.356], [-5.797, 6.186, 13.34], [-1.918, 1.995, 13.351], [-1.949, 6.133, 13.366], [-9.699, 1.953, 13.357], [-9.681, 6.18, 13.338], [-5.843, 3.7, 13.39], [-5.805, 7.961, 13.33], [-1.918, 3.759, 13.31], [-1.952, 7.917, 13.393], [-9.666, 3.733, 13.391], [-9.672, 7.957, 13.323], [-7.758, 1.575, 13.343], [-7.737, 5.832, 13.331], [-3.866, 1.629, 13.364], [-3.881, 5.804, 13.314], [-11.622, 1.61, 13.315], [-11.609, 5.838, 13.356], [-7.78, -0.054, 15.065], [-7.73, 4.225, 15.179], [-3.816, 0.033, 15.202], [-3.937, 4.142, 15.146], [-0.031, -0.034, 15.176], [0.073, 4.27, 15.218], [-5.85, 1.497, 15.297], [-5.788, 5.838, 15.268], [-1.887, 1.67, 15.288], [-1.97, 5.716, 15.289], [-9.703, 1.532, 15.283], [-9.631, 5.887, 15.291], [-9.662, 10.047, 17.291], [-9.374, 6.396, 17.225], [-7.676, 12.395, 18.355], [-13.335, 10.536, 17.236], [-11.875, 7.925, 18.375], [-11.158, 12.641, 18.398], [-15.94, 12.082, 18.385], [-15.176, 8.306, 18.374], [-13.751, 14.154, 17.284], [-17.724, 9.894, 17.288], [-17.355, 6.222, 17.222], [-11.187, 10.698, 20.643], [-10.044, 7.776, 20.712], [-9.188, 13.19, 20.784], [-14.209, 11.619, 20.709], [-13.411, 8.593, 20.837], [-12.329, 5.634, 20.72], [-17.602, 12.435, 20.852], [-16.57, 9.455, 20.71], [-15.462, 6.182, 20.565], [-8.049, 10.112, 20.487], [-18.59, 7.001, 20.306], [-9.853, 9.655, 23.258], [-8.796, 6.59, 23.258], [-7.74, 11.954, 23.258], [-13.023, 10.421, 23.258], [-11.966, 7.356, 23.258], [-10.91, 12.72, 23.258], [-16.193, 11.188, 23.258], [-15.136, 8.122, 23.258], [-14.08, 13.487, 23.258], [-18.306, 8.889, 23.258], [-17.25, 5.823, 23.258], [-11.262, 10.932, 25.82], [-10.205, 7.867, 25.82], [-9.149, 13.231, 25.82], [-14.432, 11.699, 25.82], [-13.375, 8.633, 25.82], [-12.319, 5.568, 25.82], [-17.602, 12.465, 25.82], [-16.545, 9.4, 25.82], [-15.488, 6.334, 25.82], [-8.092, 10.166, 25.82], [-18.658, 7.1, 25.82]]}, "notes_on_the_results": {"warnings": ["By PET-MAD's energies of known phases, these two would react, by 0.69 eV an atom. This is their contact before any new phase has grown."]}, "run_times": ["search of a film's placings with PET-MAD (134 atoms): 128 s on 16 vCPUs (AMD EPYC).", "r²SCAN+rVV10 relaxation of a slab, 5 runs (44 to 134 atoms): 42 to 760 s each on 16 vCPUs (Intel Xeon).", "r²SCAN+rVV10 levels of a slab (134 atoms): 102 s on 16 vCPUs (Intel Xeon)."]}